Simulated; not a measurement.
{"material": "amorphous SiO₂/largely crystalline HfO₂ with an oxide layer of 50% Li and 50% Sn, at 3.6×10¹⁴ cations/cm²", "family": "thinner and thicker dipole layers between amorphous silica and largely crystalline hafnia", "design": {"dopant": "Sn", "codopant": "Li", "share": 50, "cations": 4}, "added_cations_1e14_per_cm2": {"Li": 1.81, "Sn": 1.81}, "method": "Learned potentials made this structure. NEP89 quenched the two films, and PET-MAD relaxed them, and then, with every mass set to 25 u, melted the middle of the stack at 5000 K, held it at 3200 K for 4.5 ps, cooled it to 1400 K in 9 ps and then to 100 K, and relaxed it. r²SCAN at 500 eV (PAW, Γ point, dipole correction) then relaxed it for up to 12 steps, towards 0.12 eV/Å. Atoms tagged 0 stayed where the potentials put them, and those tagged 2 moved as one body. The undoped stacks' and crystalline oxides' values were calculated beforehand in the DFT code, with the same PAW files. A threshold shift is the vacuum step of a blank, which is the same stack with a layer of HfO₂, less this stack's. The blank's layer has as many cations as this one. What HSE06 adds to the blank is taken from a blank with eight. No cell was tested for whether bonds still join the silica to the hafnia.", "check_against_measurements": "At this dose the method failed its check. With La, Al and Y, mean shifts from the blank were 0.165 V off, where predicting no shift gives 0.166, though the three came out in the measured order. From the stack with no layer, which wasn't the check's zero, they were 0.05 V off. The measured values were interpolated or scaled from other doses, and the other elements and quantities are unchecked at this one. No measured shift was compared for Li. No measured shift was compared for Sn.", "limits": "There is no silicon channel, gate metal or fixed charge, and the layer was put at the interface by hand. The potentials have no explicit long-range electrostatics. PET-MAD's energies favour large dipoles more than r²SCAN's do, so it probably exaggerates differences between layers. The slab's free faces can set its gap. The melt's height is fixed by an assumed volume for each oxide, which the added thickness mostly repeats.", "note": "This is one small glass. Its step scatters from glass to glass by 0.6 to 1.2 V, depending on the layer, so only the mean of many is a prediction. A state's shares are as the DFT code divides it among the atoms, and another division would give other shares.", "zero_of_the_shifts": "The blank only adds HfO₂ to HfO₂, which should shift nothing, yet its vacuum step lies 0.21 ± 0.05 V from that of the stack with no layer, for an unknown cause. So the zero of these shifts is unsure by about that much, and those from the blank were mostly more negative than the measured ones.", "threshold_shift_of_all_cells_V": {"mean": -0.306, "standard_error": 0.077, "cells": 124, "mean_from_the_stack_with_no_layer": -0.094}, "r2SCAN": {"vacuum_step_hafnia_less_silica_eV": -1.517, "slab_gap_eV": 1.77, "highest_filled_state_shares": {"O": 0.93, "Si": 0.05, "Hf": 0.0, "Li": 0.02, "Sn": 0.0}, "lowest_empty_state_shares": {"O": 0.54, "Si": 0.02, "Hf": 0.05, "Li": 0.0, "Sn": 0.38}, "threshold_shift_V": 0.345, "largest_force_left_eV_per_angstrom": 0.459, "dopants": {"Li": {"effective_coordination_number": 2.15, "oxygen_bond_angstrom": 1.925, "share_of_its_oxygens_on_Si": 0.6, "share_of_its_oxygens_on_Hf": 0.8}, "Sn": {"effective_coordination_number": 4.54, "oxygen_bond_angstrom": 2.028, "share_of_its_oxygens_on_Si": 0.22, "share_of_its_oxygens_on_Hf": 0.78}}, "Si_O_Si_bridges": 44, "oxygens_on_one_Si": 8, "O_O_bonds": 0}, "structure_from_the_learned_potentials": {"cell_angstrom": [10.5, 10.5, 27.0], "elements": "O Si O Si O O O Si O O Si Si O O Si Si O Si O Si O O O O O O Si O O Si Si O Si O O O O O O O O O Si O Si Si Si Si O O O O O O O O Si Si O O O O Si Si O O Si O O O O Si O O Hf O Hf O O O O O O O Hf Hf O Hf O O O O O O O O O O O Hf O Hf O O O Hf Hf O Hf O Hf O O O O Hf O O O O O Hf Hf Hf O Hf O Hf O O O O O Hf Hf O Hf Hf Hf O Hf O Hf O Li Sn O O Li O O Sn O", "tags": "100110101110011100010110001110011100100000011001011110001000101100111110121121111111111222122111222222212111222122212121222111112221211222211122111111111", "positions_angstrom": [[6.027, 1.737, 12.01], [8.084, 5.656, 6.56], [2.458, 1.23, 7.757], [2.099, 0.483, 11.726], [3.9, 5.808, 9.795], [4.621, 7.228, 5.465], [2.528, 3.299, 9.746], [8.967, 0.831, 7.145], [3.93, 7.523, 12.498], [5.586, 8.197, 10.357], [3.266, 4.503, 10.649], [7.81, 8.662, 6.762], [7.625, 8.585, 8.395], [8.313, 5.658, 13.397], [2.256, 7.76, 12.122], [6.569, 9.176, 9.48], [8.011, 5.58, 8.189], [2.859, 3.557, 5.727], [8.404, 7.239, 6.233], [8.103, 6.899, 12.375], [5.014, 1.647, 7.203], [8.326, 0.558, 12.781], [2.309, 4.849, 11.854], [6.356, 9.006, 6.13], [0.539, 3.223, 7.925], [4.599, 8.04, 7.929], [5.93, 2.981, 10.972], [9.509, 4.384, 10.262], [9.45, 3.122, 12.732], [5.016, 5.669, 5.879], [3.93, 6.607, 8.355], [7.327, 10.027, 10.597], [1.244, 7.389, 9.176], [6.479, 7.297, 12.638], [9.648, 1.973, 6.196], [4.716, 5.544, 7.457], [8.73, 1.829, 10.549], [10.43, 6.488, 8.913], [6.643, 5.344, 5.795], [5.637, 10.237, 8.718], [2.336, 6.854, 8.113], [2.965, 3.714, 7.339], [6.07, 1.26, 8.35], [7.239, 3.862, 11.295], [5.361, 8.241, 11.95], [10.417, 3.417, 6.406], [4.815, 8.59, 6.399], [8.551, 0.354, 11.236], [9.85, 0.458, 8.439], [9.827, 9.923, 10.851], [4.523, 1.234, 14.055], [1.362, 0.779, 10.299], [1.818, 7.236, 10.678], [3.967, 4.629, 5.132], [7.546, 1.38, 7.703], [0.984, 8.976, 9.004], [4.882, 0.759, 12.55], [3.644, 0.997, 6.614], [3.87, 9.921, 6.184], [9.304, 4.615, 6.176], [4.623, 3.823, 11.258], [1.226, 3.705, 5.424], [9.049, 5.779, 9.507], [8.772, 3.301, 11.266], [8.76, 9.914, 6.357], [3.258, 1.998, 5.368], [0.267, 10.293, 9.582], [5.392, 9.71, 12.612], [5.938, 2.36, 9.494], [8.359, 6.636, 10.762], [6.638, 9.136, 17.011], [2.073, 2.758, 8.291], [1.201, 5.171, 17.699], [3.29, 8.985, 20.046], [7.866, 5.215, 15.27], [4.211, 10.41, 17.191], [1.538, 7.871, 20.331], [10.204, 7.734, 15.846], [1.684, 7.8, 18.032], [2.719, 2.279, 15.718], [10.107, 0.029, 14.595], [8.683, 2.793, 18.115], [5.029, 2.605, 18.365], [10.438, 2.361, 15.666], [3.331, 1.691, 17.641], [3.155, 5.855, 17.736], [3.662, 0.829, 11.497], [10.288, 10.458, 21.434], [8.537, 4.056, 21.86], [5.036, 4.055, 21.868], [7.682, 3.274, 15.381], [8.54, 1.25, 21.809], [1.54, 9.31, 21.858], [6.56, 6.827, 15.515], [9.031, 8.085, 12.939], [3.881, 4.327, 16.8], [10.287, 8.986, 20.045], [8.537, 9.308, 21.86], [5.037, 6.498, 21.81], [3.289, 5.205, 21.436], [10.285, 1.208, 19.849], [3.29, 10.455, 21.437], [1.535, 6.499, 21.803], [5.035, 4.9, 14.199], [1.534, 1.251, 21.806], [8.804, 1.654, 14.329], [10.377, 6.79, 17.549], [1.921, 9.407, 14.922], [6.788, 10.456, 21.436], [3.29, 3.736, 20.045], [8.536, 2.62, 20.334], [5.465, 2.053, 16.168], [6.784, 3.736, 20.047], [3.29, 1.209, 19.854], [5.038, 9.306, 21.863], [10.442, 3.478, 17.32], [6.782, 6.459, 19.854], [2.019, 9.383, 12.071], [6.785, 8.987, 20.044], [1.522, 2.555, 18.222], [10.288, 6.458, 19.85], [8.536, 7.871, 20.334], [6.786, 5.204, 21.438], [0.042, 8.55, 14.143], [6.809, 5.019, 17.203], [5.78, 10.397, 15.797], [1.746, 0.185, 17.093], [2.881, 8.954, 16.605], [1.541, 4.057, 21.86], [3.289, 6.459, 19.852], [5.041, 1.249, 21.812], [7.523, 0.645, 15.374], [8.539, 6.497, 21.804], [1.378, 0.877, 15.014], [6.682, 7.272, 17.55], [10.289, 3.734, 20.045], [5.038, 7.868, 20.335], [1.54, 2.62, 20.333], [10.289, 5.205, 21.433], [8.61, 7.519, 18.212], [6.784, 3.096, 17.413], [3.133, 6.856, 15.97], [5.037, 2.618, 20.337], [6.786, 1.21, 19.852], [0.799, 4.022, 12.353], [4.692, 6.852, 14.652], [4.761, 7.323, 18.111], [9.487, 5.184, 16.497], [0.349, 0.229, 18.349], [1.58, 1.284, 13.034], [4.572, 8.801, 15.165], [4.323, 3.246, 15.041], [1.357, 7.248, 13.324]]}, "structure_after_r2SCAN": {"cell_angstrom": [10.5, 10.5, 27.0], "elements": "O Si O Si O O O Si O O Si Si O O Si Si O Si O Si O O O O O O Si O O Si Si O Si O O O O O O O O O Si O Si Si Si Si O O O O O O O O Si Si O O O O Si Si O O Si O O O O Si O O Hf O Hf O O O O O O O Hf Hf O Hf O O O O O O O O O O O Hf O Hf O O O Hf Hf O Hf O Hf O O O O Hf O O O O O Hf Hf Hf O Hf O Hf O O O O O Hf Hf O Hf Hf Hf O Hf O Hf O Li Sn O O Li O O Sn O", "tags": "100110101110011100010110001110011100100000011001011110001000101100111110121121111111111222122111222222212111222122212121222111112221211222211122111111111", "positions_angstrom": [[5.972, 1.798, 12.144], [8.084, 5.656, 6.56], [2.458, 1.23, 7.757], [2.154, 0.512, 11.493], [3.913, 5.82, 9.79], [4.621, 7.228, 5.465], [2.539, 3.298, 9.739], [8.967, 0.831, 7.145], [4.02, 7.561, 12.35], [5.691, 8.174, 10.33], [3.292, 4.507, 10.632], [7.81, 8.662, 6.762], [7.625, 8.585, 8.395], [8.545, 5.638, 13.167], [2.384, 7.793, 12.015], [6.61, 9.21, 9.477], [8.011, 5.58, 8.189], [2.859, 3.557, 5.727], [8.404, 7.239, 6.233], [8.239, 6.958, 12.317], [5.014, 1.647, 7.203], [8.365, 0.475, 12.898], [2.355, 4.803, 11.856], [6.356, 9.006, 6.13], [0.539, 3.223, 7.925], [4.599, 8.04, 7.929], [5.978, 2.98, 11.014], [9.487, 4.398, 10.246], [9.638, 3.071, 12.698], [5.016, 5.669, 5.879], [3.93, 6.607, 8.355], [7.368, 10.054, 10.612], [1.241, 7.388, 9.156], [6.57, 7.348, 12.65], [9.648, 1.973, 6.196], [4.716, 5.544, 7.457], [8.753, 1.815, 10.636], [10.43, 6.488, 8.913], [6.643, 5.344, 5.795], [5.637, 10.237, 8.718], [2.336, 6.854, 8.113], [2.965, 3.714, 7.339], [6.07, 1.26, 8.35], [7.294, 3.831, 11.385], [5.425, 8.283, 11.902], [10.417, 3.417, 6.406], [4.815, 8.59, 6.399], [8.582, 0.344, 11.312], [9.85, 0.458, 8.439], [9.874, 9.947, 10.885], [4.077, 1.265, 13.791], [1.361, 0.818, 10.126], [1.85, 7.224, 10.632], [3.967, 4.629, 5.132], [7.546, 1.38, 7.703], [0.984, 8.976, 9.004], [4.789, 0.765, 12.433], [3.644, 0.997, 6.614], [3.87, 9.921, 6.184], [9.304, 4.615, 6.176], [4.674, 3.837, 11.17], [1.226, 3.705, 5.424], [9.052, 5.792, 9.489], [8.837, 3.314, 11.296], [8.76, 9.914, 6.357], [3.258, 1.998, 5.368], [0.251, 10.282, 9.556], [5.424, 9.771, 12.518], [6.016, 2.288, 9.565], [8.392, 6.735, 10.698], [7.333, 8.736, 16.784], [2.073, 2.758, 8.291], [1.796, 5.015, 17.479], [3.845, 8.793, 19.775], [8.459, 5.062, 15.057], [4.826, 10.186, 16.957], [2.092, 7.679, 20.06], [10.668, 7.773, 15.746], [2.256, 7.644, 17.757], [3.071, 2.391, 15.716], [10.609, 0.03, 14.441], [9.278, 2.64, 17.823], [5.626, 2.311, 18.008], [10.965, 2.336, 15.377], [3.829, 1.443, 17.436], [3.689, 5.796, 17.483], [3.728, 0.774, 11.222], [10.843, 10.266, 21.163], [9.092, 3.864, 21.589], [5.59, 3.863, 21.597], [8.082, 3.183, 14.982], [9.094, 1.058, 21.538], [2.095, 9.118, 21.587], [7.018, 6.499, 15.343], [9.141, 8.127, 12.961], [4.613, 4.415, 16.53], [10.842, 8.793, 19.774], [9.091, 9.115, 21.589], [5.592, 6.306, 21.54], [3.844, 5.013, 21.165], [10.84, 1.016, 19.579], [3.845, 10.262, 21.166], [2.09, 6.307, 21.532], [5.203, 4.788, 13.786], [2.088, 1.059, 21.536], [9.238, 1.576, 14.302], [10.938, 6.629, 17.315], [2.432, 9.418, 14.616], [7.343, 10.264, 21.166], [3.845, 3.544, 19.774], [9.091, 2.428, 20.063], [5.865, 1.861, 15.613], [7.339, 3.544, 19.776], [3.844, 1.016, 19.583], [5.593, 9.114, 21.593], [11.042, 3.341, 17.09], [7.337, 6.267, 19.584], [2.053, 9.424, 11.932], [7.34, 8.795, 19.773], [2.037, 2.342, 18.017], [10.842, 6.266, 19.579], [9.091, 7.679, 20.063], [7.341, 5.012, 21.167], [0.302, 8.573, 14.017], [7.516, 4.7, 16.977], [6.477, 10.061, 15.798], [2.338, 0.04, 16.862], [3.391, 8.847, 16.238], [2.095, 3.865, 21.589], [3.844, 6.267, 19.582], [5.596, 1.057, 21.542], [8.15, 0.839, 15.93], [9.094, 6.304, 21.533], [1.997, 0.925, 14.66], [7.241, 6.801, 17.41], [10.844, 3.542, 19.774], [5.592, 7.676, 20.064], [2.094, 2.428, 20.062], [10.844, 5.013, 21.162], [9.148, 7.237, 17.982], [7.377, 2.668, 16.949], [3.612, 6.788, 15.682], [5.592, 2.426, 20.066], [7.341, 1.018, 19.582], [1.067, 3.586, 12.302], [5.224, 6.663, 14.443], [5.349, 7.159, 17.891], [10.133, 5.061, 16.192], [0.789, 0.056, 18.006], [1.603, 1.437, 12.705], [5.192, 8.643, 14.943], [4.669, 3.227, 14.858], [1.526, 7.246, 13.23]]}, "run_times": ["melt and quench of 2 cells with the learned potential PET-MAD, 64 runs (153 atoms): 2,410 to 6,810 s each on 4 vCPUs (AMD EPYC, Intel Xeon).", "r²SCAN relaxation, 128 runs (153 atoms): 100 to 807 s each on 16 vCPUs (AMD EPYC, Intel Xeon).", "HSE06 single point, 4 runs (153 atoms): 536 to 932 s each on 16 vCPUs (AMD EPYC, Intel Xeon)."]}